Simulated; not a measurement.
{"material": "amorphous SiO₂/largely crystalline HfO₂ with an oxide layer of 50% Gd and 50% Ta", "family": "dipole layers between amorphous silica and largely crystalline hafnia", "design": {"dopant": "Gd", "codopant": "Ta", "share": 50}, "added_cations_1e14_per_cm2": {"Gd": 3.63, "Ta": 3.63}, "method": "Learned potentials made this structure. NEP89 quenched the two films, and PET-MAD relaxed them, and then, with every mass set to 25 u, melted the middle of the stack at 5000 K, held it at 3200 K for 4.5 ps, cooled it to 1400 K in 9 ps and then to 100 K, and relaxed it. r²SCAN in VASP at 420 eV (PAW, Γ point, dipole correction) then relaxed it for up to 12 steps, towards 0.12 eV/Å. Atoms tagged 0 stayed where the potentials put them, and those tagged 2 moved as one body. A threshold shift is the vacuum step of a blank, which is the same stack with a layer of HfO₂, less this stack's. The learned potential is poor for open 4f shells, so it melted Y in place of Gd, and only the DFT relaxation tells the two apart. There Gd is trivalent, with its 4f electrons held in the core, so their levels are left out of the gap. Our DFT code has no PAW file of Eu, Gd or Yb with 4f in the core, so VASP calculated these cells. The undoped ones are our DFT code's.", "check_against_measurements": "This method missed its check: for six elements, differences between mean shifts were 0.32 V off, where 0.25 was allowed and predicting no change gives 0.44. That supports a large change's direction, and not its size. The other quantities are unchecked. Measured with Gd alone, in other stacks: about −0.35 V from a cap of unknown dose, though +0.11 V without the gate's silicon overlayer (Caraveo-Frescas et al., Applied Physics Letters, 2012).", "limits": "There is no silicon channel, gate metal or fixed charge, and the layer was put at the interface by hand. The potentials have no explicit long-range electrostatics. PET-MAD's energies favour large dipoles more than r²SCAN's do, so it probably exaggerates differences between layers. The slab's free faces can set its gap. The melt's height is fixed by an assumed volume for each oxide, which the added thickness mostly repeats.", "note": "This is one small glass. Its step scatters from glass to glass by 0.6 to 1.2 V, depending on the layer, so only the mean of many is a prediction. A state's shares are of its weight inside VASP's PAW spheres, and another division would give other shares.", "zero_of_the_shifts": "The blank only adds HfO₂ to HfO₂, which should shift nothing, yet its vacuum step lies 0.26 ± 0.05 V from that of the stack with no layer, for an unknown cause. So the zero of these shifts is unsure by about that much, and those from the blank were mostly more negative than the measured ones. This layer's mean shift is negative from the blank and positive from the stack with no layer, so the calculation doesn't show which way it moves a threshold.", "threshold_shift_of_all_cells_V": {"mean": -0.164, "standard_error": 0.07, "cells": 128, "mean_from_the_stack_with_no_layer": 0.1}, "r2SCAN": {"vacuum_step_hafnia_less_silica_eV": -1.758, "slab_gap_eV": 3.565, "highest_filled_state_shares": {"O": 0.96, "Si": 0.0, "Hf": 0.02, "Gd": 0.02, "Ta": 0.0}, "lowest_empty_state_shares": {"O": 0.15, "Si": 0.01, "Hf": 0.1, "Gd": 0.02, "Ta": 0.72}, "threshold_shift_V": 0.174, "largest_force_left_eV_per_angstrom": 0.105, "dopants": {"Gd": {"effective_coordination_number": 5.19, "oxygen_bond_angstrom": 2.281, "share_of_its_oxygens_on_Si": 0.68, "share_of_its_oxygens_on_Hf": 0.32}, "Ta": {"effective_coordination_number": 5.34, "oxygen_bond_angstrom": 1.978, "share_of_its_oxygens_on_Si": 0.14, "share_of_its_oxygens_on_Hf": 0.76}}, "Si_O_Si_bridges": 41, "oxygens_on_one_Si": 14, "O_O_bonds": 0}, "structure_from_the_learned_potentials": {"cell_angstrom": [10.5, 10.5, 29.0], "elements": "O O Si O O O O Si O O O Si O O O Si O Si Si O O O O O O O Si O Si Si O O O Si O O Si O Si O Si O O O O Si O O Si O Si O O O O Si O O Si O O Si Si O O Si Si O Si Si O O O Hf O Hf O Hf Hf Hf Hf Hf O O O O O Hf O O O O O O O Hf O Hf O Hf O Hf O O Hf O Hf O Hf O O O Hf O O O O Hf O O O O O Hf O Hf Hf O O O Hf O Hf O O O O Hf O Hf O O O O Gd Gd O O O O O O O O O Ta O O O Gd O Ta Gd Ta Ta O O O", "tags": "011101100111100111110100110110010101000001100110000011000111101100001101111222121222221211121211222122211122121111222122121211211211111122222121111111111111111111111111", "positions_angstrom": [[8.967, 6.445, 8.055], [0.08, 2.193, 11.819], [9.084, 1.57, 11.98], [4.816, 7.004, 9.422], [9.405, 0.626, 7.941], [9.438, 8.144, 14.751], [8.771, 4.631, 9.969], [9.169, 3.607, 6.186], [5.308, 5.463, 5.227], [9.033, 4.543, 18.252], [7.593, 3.23, 16.451], [0.45, 8.715, 14.817], [2.902, 7.268, 11.252], [7.286, 8.563, 7.819], [1.901, 3.538, 7.468], [1.282, 1.726, 10.855], [8.996, 0.538, 10.704], [2.073, 4.233, 8.906], [9.817, 10.492, 9.389], [3.166, 9.295, 9.6], [4.008, 9.13, 7.308], [3.632, 4.7, 9.051], [6.119, 5.39, 7.66], [0.86, 5.498, 8.728], [6.684, 10.33, 9.857], [8.996, 2.092, 18.478], [3.455, 10.267, 8.303], [6.63, 2.629, 9.67], [2.239, 10.4, 13.26], [6.698, 5.622, 6.108], [3.082, 10.198, 5.146], [0.821, 0.555, 9.813], [2.336, 0.606, 7.48], [8.033, 7.761, 15.506], [7.866, 4.524, 5.761], [0.01, 3.107, 16.569], [9.377, 0.523, 6.314], [7.292, 7.122, 5.752], [1.704, 3.716, 5.865], [3.676, 7.601, 5.012], [1.979, 0.696, 5.885], [0.835, 9.604, 13.454], [5.218, 8.645, 11.246], [3.804, 6.419, 7.192], [4.608, 0.813, 8.826], [5.439, 4.808, 12.614], [7.383, 9.383, 12.271], [8.884, 2.026, 5.862], [8.414, 7.812, 8.729], [9.402, 3.874, 7.771], [4.685, 5.792, 8.383], [0.396, 0.261, 5.737], [1.813, 3.068, 10.061], [8.725, 1.187, 13.506], [2.661, 4.949, 5.303], [9.754, 5.168, 8.676], [0.123, 4.007, 5.504], [8.029, 2.816, 11.808], [6.8, 9.02, 10.837], [5.091, 6.167, 13.439], [7.59, 7.756, 10.139], [7.172, 8.71, 6.185], [7.485, 3.756, 10.58], [5.166, 1.3, 11.455], [8.358, 9.813, 5.816], [4.127, 9.036, 5.691], [3.829, 6.07, 5.609], [2.122, 2.226, 5.309], [3.948, 8.049, 10.345], [5.766, 1.186, 9.962], [5.762, 9.239, 5.519], [9.652, 8.879, 9.104], [2.067, 9.793, 18.28], [7.485, 2.495, 14.444], [2.012, 4.478, 18.275], [3.901, 9.429, 22.453], [0.4, 5.548, 23.933], [2.148, 1.592, 23.556], [4.084, 8.204, 17.926], [7.397, 4.185, 22.463], [5.682, 5.878, 19.778], [2.15, 6.845, 23.561], [9.139, 5.595, 21.981], [7.401, 7.993, 23.988], [9.137, 0.344, 21.97], [0.399, 7.991, 23.984], [3.876, 9.754, 20.37], [0.399, 4.182, 22.458], [7.421, 9.753, 20.3], [2.568, 1.839, 17.512], [8.021, 6.15, 15.967], [5.652, 8.315, 22.172], [8.969, 3.969, 14.377], [2.148, 5.594, 21.978], [0.493, 6.988, 20.139], [0.384, 8.451, 18.709], [7.396, 2.74, 23.985], [7.398, 9.431, 22.453], [9.146, 3.069, 22.169], [9.158, 5.871, 19.859], [9.148, 8.315, 22.169], [0.398, 9.43, 22.454], [7.393, 0.298, 23.927], [0.341, 5.672, 16.313], [7.472, 8.498, 18.591], [0.474, 9.675, 20.367], [9.145, 1.594, 23.555], [5.647, 3.068, 22.172], [2.26, 0.493, 19.922], [5.65, 5.597, 21.979], [5.691, 2.038, 18.208], [5.608, 9.574, 18.445], [0.282, 3.236, 18.532], [6.063, 3.862, 13.869], [3.9, 0.295, 23.926], [2.15, 3.065, 22.166], [0.399, 2.738, 23.978], [9.132, 0.62, 19.896], [5.646, 0.345, 21.968], [3.899, 7.99, 23.983], [7.429, 4.363, 20.237], [2.149, 8.315, 22.169], [7.373, 6.957, 20.074], [5.65, 6.844, 23.566], [3.866, 7.036, 16.203], [3.998, 3.332, 18.345], [5.647, 1.591, 23.556], [9.239, 7.279, 18.401], [3.921, 4.47, 20.149], [0.391, 0.297, 23.926], [5.536, 0.53, 19.824], [5.929, 1.169, 14.306], [2.178, 5.869, 19.803], [9.275, 9.77, 18.502], [2.025, 7.176, 18.032], [3.804, 1.779, 19.844], [7.396, 5.548, 23.943], [9.148, 6.845, 23.565], [3.896, 2.737, 23.985], [3.899, 4.182, 22.46], [2.146, 0.342, 21.973], [0.314, 4.453, 20.266], [3.899, 5.547, 23.935], [3.936, 6.996, 19.696], [3.028, 6.996, 13.32], [4.265, 2.178, 13.13], [3.832, 9.752, 16.419], [4.08, 4.06, 12.22], [5.844, 7.096, 17.959], [7.263, 1.744, 20.069], [3.858, 4.473, 16.618], [1.57, 7.569, 14.939], [2.325, 1.009, 11.991], [5.844, 4.496, 18.282], [0.584, 1.67, 19.761], [2.294, 5.743, 16.257], [3.492, 9.382, 13.293], [6.487, 4.821, 11.345], [0.711, 9.762, 16.081], [5.693, 5.794, 15.772], [7.795, 8.81, 16.677], [9.328, 4.523, 16.086], [5.801, 9.535, 13.601], [7.321, 3.09, 18.618], [2.348, 0.279, 16.462], [2.5, 0.916, 14.571], [6.619, 7.813, 14.712], [2.46, 5.21, 14.544]]}, "structure_after_r2SCAN": {"cell_angstrom": [10.5, 10.5, 29.0], "elements": "O O Si O O O O Si O O O Si O O O Si O Si Si O O O O O O O Si O Si Si O O O Si O O Si O Si O Si O O O O Si O O Si O Si O O O O Si O O Si O O Si Si O O Si Si O Si Si O O O Hf O Hf O Hf Hf Hf Hf Hf O O O O O Hf O O O O O O O Hf O Hf O Hf O Hf O O Hf O Hf O Hf O O O Hf O O O O Hf O O O O O Hf O Hf Hf O O O Hf O Hf O O O O Hf O Hf O O O O Gd Gd O O O O O O O O O Ta O O O Gd O Ta Gd Ta Ta O O O", "tags": "011101100111100111110100110110010101000001100110000011000111101100001101111222121222221211121211222122211122121111222122121211211211111122222121111111111111111111111111", "positions_angstrom": [[8.967, 6.445, 8.055], [0.099, 2.171, 11.757], [9.125, 1.513, 11.923], [4.882, 7.042, 9.358], [9.405, 0.626, 7.941], [9.53, 8.207, 14.372], [8.861, 4.575, 9.978], [9.169, 3.607, 6.186], [5.308, 5.463, 5.227], [9.208, 4.681, 17.852], [7.743, 3.384, 16.106], [0.524, 8.788, 14.509], [2.864, 7.227, 11.028], [7.286, 8.563, 7.819], [1.901, 3.538, 7.468], [1.279, 1.767, 10.735], [9.016, 0.484, 10.667], [2.069, 4.279, 8.879], [9.839, 10.462, 9.351], [3.147, 9.321, 9.588], [4.008, 9.13, 7.308], [3.633, 4.72, 9.051], [6.119, 5.39, 7.66], [0.86, 5.498, 8.728], [6.701, 10.301, 9.791], [9.191, 2.244, 18.062], [3.455, 10.267, 8.303], [6.71, 2.568, 9.581], [2.287, 10.476, 12.985], [6.698, 5.622, 6.108], [3.082, 10.198, 5.146], [0.825, 0.569, 9.733], [2.336, 0.606, 7.48], [8.136, 7.85, 15.144], [7.866, 4.524, 5.761], [0.201, 3.23, 16.16], [9.377, 0.523, 6.314], [7.292, 7.122, 5.752], [1.704, 3.716, 5.865], [3.676, 7.601, 5.012], [1.979, 0.696, 5.885], [0.871, 9.711, 13.167], [5.211, 8.645, 11.186], [3.804, 6.419, 7.192], [4.608, 0.813, 8.826], [5.496, 4.883, 12.354], [7.368, 9.452, 12.223], [8.884, 2.026, 5.862], [8.414, 7.812, 8.729], [9.402, 3.874, 7.771], [4.685, 5.792, 8.383], [0.396, 0.261, 5.737], [1.774, 3.128, 10.01], [8.783, 1.166, 13.456], [2.661, 4.949, 5.303], [9.754, 5.168, 8.676], [0.123, 4.007, 5.504], [8.026, 2.754, 11.766], [6.796, 9.018, 10.807], [5.203, 6.252, 13.146], [7.612, 7.754, 10.147], [7.172, 8.71, 6.185], [7.55, 3.696, 10.485], [5.255, 1.31, 11.426], [8.358, 9.813, 5.816], [4.127, 9.036, 5.691], [3.829, 6.07, 5.609], [2.122, 2.226, 5.309], [3.964, 8.062, 10.245], [5.805, 1.166, 9.912], [5.762, 9.239, 5.519], [9.676, 8.854, 9.074], [2.281, 9.862, 17.908], [7.558, 2.597, 14.159], [2.182, 4.62, 17.851], [4.084, 9.618, 21.974], [0.583, 5.737, 23.454], [2.332, 1.782, 23.078], [4.248, 8.319, 17.491], [7.58, 4.374, 21.984], [5.851, 6.047, 19.328], [2.333, 7.034, 23.082], [9.323, 5.784, 21.502], [7.585, 8.182, 23.509], [9.32, 0.534, 21.491], [0.582, 8.18, 23.505], [4.058, 9.936, 19.918], [0.582, 4.371, 21.98], [7.592, 9.919, 19.838], [2.709, 1.9, 17.203], [8.184, 6.26, 15.643], [5.835, 8.504, 21.693], [9.059, 4.079, 13.994], [2.331, 5.783, 21.499], [0.647, 7.161, 19.691], [0.537, 8.607, 18.255], [7.58, 2.929, 23.507], [7.582, 9.62, 21.974], [9.329, 3.258, 21.69], [9.334, 6.052, 19.401], [9.331, 8.504, 21.69], [0.581, 9.619, 21.976], [7.577, 0.487, 23.448], [0.462, 5.806, 15.986], [7.632, 8.658, 18.151], [0.637, 9.853, 19.899], [9.328, 1.783, 23.076], [5.83, 3.257, 21.693], [2.455, 0.676, 19.465], [5.834, 5.786, 21.501], [5.863, 2.182, 17.793], [5.763, 9.714, 18.003], [0.449, 3.385, 18.114], [6.116, 3.968, 13.626], [4.084, 0.484, 23.447], [2.334, 3.254, 21.688], [0.582, 2.927, 23.5], [9.33, 0.767, 19.436], [5.829, 0.534, 21.489], [4.083, 8.179, 23.505], [7.593, 4.54, 19.799], [2.332, 8.504, 21.69], [7.548, 7.117, 19.615], [5.834, 7.033, 23.087], [3.99, 7.081, 15.826], [4.194, 3.462, 17.953], [5.83, 1.78, 23.077], [9.4, 7.44, 17.949], [4.093, 4.645, 19.707], [0.574, 0.487, 23.447], [5.722, 0.682, 19.365], [5.969, 1.356, 14.205], [2.332, 6.038, 19.36], [9.438, 9.921, 18.057], [2.175, 7.296, 17.627], [4.007, 1.944, 19.446], [7.579, 5.737, 23.464], [9.331, 7.034, 23.086], [4.079, 2.926, 23.507], [4.082, 4.371, 21.981], [2.329, 0.532, 21.494], [0.507, 4.636, 19.816], [4.082, 5.736, 23.456], [4.101, 7.15, 19.256], [3.133, 7.049, 13.083], [4.255, 2.326, 13.017], [3.968, 9.837, 15.971], [4.127, 4.16, 11.966], [6.005, 7.244, 17.545], [7.449, 1.891, 19.64], [3.999, 4.482, 16.205], [1.657, 7.664, 14.656], [2.405, 1.082, 11.758], [5.996, 4.648, 17.852], [0.767, 1.832, 19.332], [2.418, 5.792, 15.932], [3.517, 9.459, 13.069], [6.552, 4.82, 11.116], [0.798, 9.795, 15.818], [5.862, 5.825, 15.42], [7.931, 8.988, 16.25], [9.478, 4.64, 15.686], [5.781, 9.692, 13.564], [7.505, 3.246, 18.213], [2.454, 0.347, 16.134], [2.518, 1.022, 14.284], [6.671, 7.843, 14.456], [2.486, 5.221, 14.221]]}, "run_times": ["melt and quench of 2 cells with the learned potential PET-MAD, 64 runs (168 atoms): 2,312 to 5,656 s each on 4 vCPUs (AMD EPYC, Intel Xeon).", "r²SCAN relaxation in VASP, 128 runs (168 atoms): 1,260 to 5,704 s each on 16 vCPUs (AMD EPYC, Intel Xeon).", "HSE06 single point in VASP, 4 runs (168 atoms): 2,047 to 4,325 s each on 16 vCPUs (AMD EPYC)."]}